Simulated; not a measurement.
{"material": "amorphous SiO₂/largely crystalline HfO₂ with an oxide layer of 50% Lu and 50% Ti", "family": "dipole layers between amorphous silica and largely crystalline hafnia", "design": {"dopant": "Lu", "codopant": "Ti", "share": 50}, "added_cations_1e14_per_cm2": {"Lu": 3.63, "Ti": 3.63}, "method": "Learned potentials made this structure. NEP89 quenched the two films, and PET-MAD relaxed them, and then, with every mass set to 25 u, melted the middle of the stack at 5000 K, held it at 3200 K for 4.5 ps, cooled it to 1400 K in 9 ps and then to 100 K, and relaxed it. r²SCAN at 500 eV (PAW, Γ point, dipole correction) then relaxed it for up to 12 steps, towards 0.12 eV/Å. Atoms tagged 0 stayed where the potentials put them, and those tagged 2 moved as one body. The undoped stacks' and crystalline oxides' values were calculated beforehand in the DFT code, with the same PAW files. A threshold shift is the vacuum step of a blank, which is the same stack with a layer of HfO₂, less this stack's.", "check_against_measurements": "This method missed its check: for six elements, differences between mean shifts were 0.32 V off, where 0.25 was allowed and predicting no change gives 0.44. That supports a large change's direction, and not its size. The other quantities are unchecked. No measured shift was compared for Lu. Measured with Ti alone, in other stacks: about +0.25 V for 1 nm of its oxide (Maeng et al., Applied Physics Letters 96, 082905, 2010).", "limits": "There is no silicon channel, gate metal or fixed charge, and the layer was put at the interface by hand. The potentials have no explicit long-range electrostatics. PET-MAD's energies favour large dipoles more than r²SCAN's do, so it probably exaggerates differences between layers. The slab's free faces can set its gap. The melt's height is fixed by an assumed volume for each oxide, which the added thickness mostly repeats.", "note": "This is one small glass. Its step scatters from glass to glass by 0.6 to 1.2 V, depending on the layer, so only the mean of many is a prediction. A state's shares are as the DFT code divides it among the atoms, and another division would give other shares.", "zero_of_the_shifts": "The blank only adds HfO₂ to HfO₂, which should shift nothing, yet its vacuum step lies 0.26 ± 0.05 V from that of the stack with no layer, for an unknown cause. So the zero of these shifts is unsure by about that much, and those from the blank were mostly more negative than the measured ones. This layer's mean shift is negative from the blank and positive from the stack with no layer, so the calculation doesn't show which way it moves a threshold.", "threshold_shift_of_all_cells_V": {"mean": -0.128, "standard_error": 0.069, "cells": 127, "mean_from_the_stack_with_no_layer": 0.135}, "r2SCAN": {"vacuum_step_hafnia_less_silica_eV": -2.551, "slab_gap_eV": 3.438, "highest_filled_state_shares": {"O": 0.89, "Si": 0.0, "Hf": 0.05, "Ti": 0.0, "Lu": 0.05}, "lowest_empty_state_shares": {"O": 0.21, "Si": 0.01, "Hf": 0.03, "Ti": 0.75, "Lu": 0.0}, "threshold_shift_V": 0.552, "largest_force_left_eV_per_angstrom": 0.083, "dopants": {"Lu": {"effective_coordination_number": 5.44, "oxygen_bond_angstrom": 2.225, "share_of_its_oxygens_on_Si": 0.29, "share_of_its_oxygens_on_Hf": 0.71}, "Ti": {"effective_coordination_number": 4.54, "oxygen_bond_angstrom": 1.872, "share_of_its_oxygens_on_Si": 0.33, "share_of_its_oxygens_on_Hf": 0.5}}, "Si_O_Si_bridges": 41, "oxygens_on_one_Si": 14, "O_O_bonds": 0}, "HSE06_on_that_structure": {"vacuum_step_hafnia_less_silica_eV": -2.723, "slab_gap_eV": 4.671}, "structure_from_the_learned_potentials": {"cell_angstrom": [10.5, 10.5, 29.0], "elements": "O O O O Si O O Si O O O Si O O Si O O Si O O O O O O O O O O Si O Si O Si O O Si O Si O O O O Si O Si O O Si O O Si Si Si O O Si O O O O O Si Si O Si Si O Si Si Si O O O O O O O O O O O Hf Hf O Hf Hf O O O O O O O O O O O O O Hf O Hf O Hf O O O Hf O O O O Hf O O O O O Hf O Hf O Hf Hf Hf Hf Hf Hf Hf Hf O O O Hf Hf O O Hf O O O Hf O Hf O O O O O O O O O O Ti Ti O Ti O Lu Lu O Lu Lu Ti O", "tags": "1011110101001111001100110100100110001000100101010101011100000001010010011121111122212121112221212222221212111222111122121121111121221222222211121111111111111111111111", "positions_angstrom": [[1.145, 1.643, 10.299], [8.316, 8.392, 5.579], [2.598, 1.343, 12.605], [8.697, 7.55, 12.331], [1.15, 1.36, 11.958], [9.337, 6.561, 15.754], [6.318, 6.711, 5.401], [6.228, 1.022, 11.518], [1.421, 1.264, 5.654], [8.395, 8.757, 10.048], [6.534, 1.057, 6.079], [5.37, 5.598, 6.092], [6.296, 10.109, 10.65], [4.496, 5.434, 9.853], [8.256, 7.336, 10.805], [7.752, 8.834, 14.917], [9.181, 1.003, 5.721], [1.27, 0.757, 8.951], [5.49, 10.189, 15.62], [7.565, 1.918, 11.33], [0.269, 9.429, 5.855], [5.67, 9.144, 5.887], [8.649, 3.961, 12.652], [3.067, 7.48, 8.969], [2.613, 5.385, 7.695], [6.722, 6.867, 10.55], [7.86, 4.992, 8.257], [8.038, 2.604, 7.437], [5.721, 5.655, 10.915], [3.978, 0.631, 5.855], [2.709, 4.539, 6.311], [9.249, 6.241, 10.119], [2.492, 8.651, 9.933], [3.137, 3.019, 6.608], [5.168, 0.045, 8.153], [8.206, 8.943, 8.479], [1.354, 9.655, 9.359], [0.126, 0.5, 6.238], [1.202, 4.577, 5.719], [2.591, 0.856, 8.025], [0.208, 2.404, 12.792], [9.595, 8.329, 7.901], [6.825, 8.054, 6.162], [5.085, 6.057, 12.35], [2.78, 1.459, 6.524], [4.968, 1.53, 10.523], [8.992, 4.563, 5.917], [7.991, 3.473, 11.251], [10.44, 6.802, 5.927], [0.42, 10.394, 12.12], [10.389, 5.257, 6.4], [9.53, 3.03, 13.702], [3.793, 6.082, 8.536], [4.695, 5.145, 14.693], [9.12, 3.658, 10.078], [5.562, 6.265, 13.881], [3.939, 5.173, 5.424], [8.042, 10.459, 7.914], [7.034, 8.044, 7.791], [0.086, 0.824, 7.85], [4.993, 6.322, 7.493], [9.786, 8.22, 6.285], [7.77, 4.099, 6.907], [7.195, 6.062, 14.017], [9.235, 4.966, 9.126], [4.972, 0.052, 9.762], [6.305, 4.276, 6.249], [5.329, 0.082, 6.53], [8.515, 3.504, 18.818], [7.97, 1.132, 6.802], [10.423, 5.112, 8.034], [3.762, 9.617, 10.253], [10.349, 5.487, 17.834], [9.683, 3.777, 19.955], [5.648, 7.045, 23.545], [9.792, 7.017, 19.941], [4.56, 3.547, 19.993], [7.111, 3.235, 19.593], [1.675, 3.558, 19.774], [1.863, 7.196, 19.781], [8.41, 1.794, 21.783], [1.69, 8.79, 23.172], [4.276, 0.042, 22.072], [4.646, 1.849, 17.905], [9.524, 3.544, 22.072], [5.902, 5.222, 19.335], [5.688, 5.288, 21.589], [5.881, 0.82, 13.086], [4.717, 8.703, 17.762], [7.978, 4.773, 17.962], [8.089, 7.04, 23.598], [2.838, 0.041, 23.596], [3.161, 5.292, 21.784], [9.323, 2.198, 18.219], [0.397, 7.043, 23.544], [2.083, 7.186, 16.418], [5.648, 3.541, 23.547], [0.44, 8.79, 21.587], [2.838, 3.541, 23.599], [1.69, 5.291, 23.171], [8.089, 0.041, 23.596], [6.942, 8.79, 23.173], [5.212, 7.693, 14.578], [1.69, 1.789, 23.172], [9.942, 8.487, 17.811], [0.438, 5.292, 21.585], [10.084, 0.057, 19.745], [0.494, 8.675, 19.477], [4.605, 6.894, 19.74], [3.161, 1.793, 21.783], [8.412, 8.791, 21.783], [8.41, 5.292, 21.782], [8.541, 6.957, 17.808], [7.112, 6.924, 19.407], [6.887, 6.701, 16.62], [7.144, 0.048, 19.57], [8.089, 3.543, 23.599], [5.688, 1.783, 21.59], [3.128, 7.307, 18.17], [0.438, 1.782, 21.588], [3.219, 3.42, 18.395], [4.543, 10.467, 19.857], [6.941, 1.79, 23.174], [6.084, 8.74, 19.356], [3.565, 0.1, 17.694], [0.817, 5.436, 19.55], [0.489, 1.934, 19.47], [6.627, 1.475, 15.116], [4.275, 3.542, 22.076], [5.877, 1.566, 19.509], [2.838, 7.041, 23.597], [5.689, 8.789, 21.589], [2.128, 1.463, 18.478], [9.526, 0.042, 22.07], [6.941, 5.291, 23.174], [3.161, 8.791, 21.782], [0.398, 3.543, 23.541], [4.276, 7.043, 22.073], [5.648, 0.042, 23.545], [0.397, 0.042, 23.544], [10.169, 0.116, 16.427], [8.768, 0.036, 17.707], [6.486, 3.386, 15.874], [9.526, 7.042, 22.07], [6.626, 4.313, 10.996], [7.306, 1.048, 16.938], [4.902, 4.66, 17.717], [1.882, 7.983, 11.283], [10.021, 4.06, 14.896], [8.413, 2.039, 14.346], [4.597, 2.161, 14.939], [2.76, 3.687, 16.39], [10.481, 8.207, 14.138], [7.424, 8.865, 17.714], [8.728, 7.529, 14.19], [4.615, 3.754, 15.801], [2.441, 5.358, 18.263], [1.047, 8.824, 12.695], [2.125, 9.185, 18.284], [3.776, 0.372, 14.009], [7.956, 4.85, 15.605], [2.303, 9.235, 13.846], [1.099, 9.153, 15.862], [1.079, 5.28, 16.161], [6.215, 8.504, 15.91], [2.75, 0.086, 15.975]]}, "structure_after_r2SCAN": {"cell_angstrom": [10.5, 10.5, 29.0], "elements": "O O O O Si O O Si O O O Si O O Si O O Si O O O O O O O O O O Si O Si O Si O O Si O Si O O O O Si O Si O O Si O O Si Si Si O O Si O O O O O Si Si O Si Si O Si Si Si O O O O O O O O O O O Hf Hf O Hf Hf O O O O O O O O O O O O O Hf O Hf O Hf O O O Hf O O O O Hf O O O O O Hf O Hf O Hf Hf Hf Hf Hf Hf Hf Hf O O O Hf Hf O O Hf O O O Hf O Hf O O O O O O O O O O Ti Ti O Ti O Lu Lu O Lu Lu Ti O", "tags": "1011110101001111001100110100100110001000100101010101011100000001010010011121111122212121112221212222221212111222111122121121111121221222222211121111111111111111111111", "positions_angstrom": [[1.123, 1.669, 10.266], [8.316, 8.392, 5.579], [2.536, 1.297, 12.544], [8.808, 7.56, 12.238], [1.099, 1.296, 11.885], [9.187, 6.479, 15.478], [6.318, 6.711, 5.401], [6.256, 0.912, 11.495], [1.421, 1.264, 5.654], [8.398, 8.773, 10.045], [6.534, 1.057, 6.079], [5.37, 5.598, 6.092], [6.299, 10.031, 10.589], [4.507, 5.37, 9.801], [8.288, 7.326, 10.74], [7.59, 8.913, 14.785], [9.181, 1.003, 5.721], [1.27, 0.757, 8.951], [5.325, 10.155, 15.724], [7.542, 1.878, 11.308], [0.269, 9.429, 5.855], [5.67, 9.144, 5.887], [8.472, 3.798, 12.834], [3.103, 7.494, 8.946], [2.613, 5.385, 7.695], [6.769, 6.811, 10.515], [7.86, 4.992, 8.257], [8.038, 2.604, 7.437], [5.696, 5.658, 10.867], [3.978, 0.631, 5.855], [2.709, 4.539, 6.311], [9.308, 6.274, 10.064], [2.467, 8.625, 9.908], [3.137, 3.019, 6.608], [5.168, 0.045, 8.153], [8.206, 8.943, 8.479], [1.355, 9.658, 9.344], [0.126, 0.5, 6.238], [1.202, 4.577, 5.719], [2.591, 0.856, 8.025], [0.11, 2.315, 12.684], [9.595, 8.329, 7.901], [6.825, 8.054, 6.162], [4.929, 6.207, 12.184], [2.78, 1.459, 6.524], [4.963, 1.452, 10.571], [8.992, 4.563, 5.917], [7.913, 3.451, 11.315], [10.44, 6.802, 5.927], [0.374, 10.333, 11.99], [10.389, 5.257, 6.4], [9.48, 2.771, 13.719], [3.793, 6.082, 8.536], [4.748, 5.065, 14.451], [9.064, 3.731, 10.188], [5.455, 6.322, 13.698], [3.939, 5.173, 5.424], [8.042, 10.459, 7.914], [7.034, 8.044, 7.791], [0.086, 0.824, 7.85], [4.993, 6.322, 7.493], [9.786, 8.22, 6.285], [7.77, 4.099, 6.907], [7.089, 6.184, 13.742], [9.235, 4.966, 9.126], [4.951, 0.005, 9.753], [6.305, 4.276, 6.249], [5.329, 0.082, 6.53], [8.588, 3.372, 18.439], [7.97, 1.132, 6.802], [10.423, 5.112, 8.034], [3.734, 9.592, 10.282], [10.404, 5.378, 17.48], [9.745, 3.661, 19.581], [5.744, 6.86, 23.174], [9.866, 6.857, 19.572], [4.631, 3.406, 19.632], [7.196, 3.098, 19.248], [1.729, 3.374, 19.446], [1.938, 6.996, 19.426], [8.506, 1.609, 21.411], [1.786, 8.606, 22.8], [4.372, -0.143, 21.7], [4.687, 1.726, 17.55], [9.62, 3.359, 21.7], [5.966, 5.034, 18.992], [5.784, 5.104, 21.218], [5.954, 0.599, 13.055], [4.82, 8.412, 17.458], [8.031, 4.632, 17.572], [8.185, 6.855, 23.226], [2.934, -0.143, 23.224], [3.257, 5.107, 21.412], [9.397, 2.055, 17.879], [0.493, 6.859, 23.172], [2.119, 7.0, 16.11], [5.744, 3.356, 23.175], [0.536, 8.605, 21.215], [2.934, 3.356, 23.228], [1.786, 5.106, 22.8], [8.185, -0.144, 23.224], [7.038, 8.606, 22.801], [5.048, 7.69, 14.472], [1.786, 1.604, 22.8], [10.045, 8.318, 17.477], [0.534, 5.107, 21.214], [10.166, -0.124, 19.387], [0.626, 8.5, 19.118], [4.666, 6.703, 19.443], [3.257, 1.608, 21.411], [8.508, 8.606, 21.411], [8.506, 5.108, 21.41], [8.632, 6.775, 17.524], [7.191, 6.72, 19.104], [6.79, 6.613, 16.372], [7.3, -0.214, 19.431], [8.185, 3.358, 23.227], [5.784, 1.599, 21.218], [3.203, 7.08, 17.823], [0.534, 1.598, 21.216], [3.28, 3.197, 18.097], [4.702, 10.275, 19.411], [7.037, 1.605, 22.802], [6.175, 8.541, 19.097], [3.77, -0.098, 17.262], [0.871, 5.251, 19.189], [0.582, 1.76, 19.088], [6.582, 1.278, 15.074], [4.371, 3.358, 21.704], [6.103, 1.339, 19.013], [2.934, 6.856, 23.225], [5.785, 8.604, 21.217], [2.222, 1.274, 18.164], [9.622, -0.142, 21.699], [7.037, 5.106, 22.802], [3.257, 8.607, 21.41], [0.494, 3.359, 23.17], [4.372, 6.859, 21.701], [5.744, -0.142, 23.173], [0.493, -0.143, 23.172], [10.132, 0.026, 16.221], [8.81, -0.134, 17.551], [6.535, 3.236, 15.626], [9.622, 6.857, 21.698], [6.551, 4.301, 11.119], [7.166, 0.985, 17.104], [4.93, 4.537, 17.374], [1.784, 7.888, 11.178], [10.003, 3.83, 14.861], [8.438, 1.7, 14.339], [4.642, 2.031, 14.687], [2.814, 3.512, 16.072], [10.37, 8.276, 14.099], [7.512, 8.704, 17.476], [8.63, 7.632, 14.069], [4.66, 3.637, 15.527], [2.478, 5.144, 17.914], [0.917, 8.731, 12.566], [2.253, 8.994, 17.928], [3.75, 0.211, 13.806], [7.91, 4.755, 15.137], [2.249, 9.096, 13.636], [1.107, 9.059, 15.711], [1.21, 5.052, 15.872], [6.146, 8.302, 15.841], [2.672, 0.041, 15.697]]}, "run_times": ["melt and quench of 2 cells with the learned potential PET-MAD, 64 runs (166 atoms): 2,174 to 5,168 s each on 4 vCPUs (AMD EPYC, Intel Xeon).", "r²SCAN relaxation, 128 runs (166 atoms): 127 to 1,199 s each on 16 vCPUs (AMD EPYC, Intel Xeon).", "HSE06 single point, 3 runs (166 atoms): 508 to 997 s each on 16 vCPUs (AMD EPYC, Intel Xeon)."]}